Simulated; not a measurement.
{"formula": "NaOsCl6", "space_group": "P4_2/m", "property": "altermagnetism and spin splitting", "method": {"name": "r²SCAN+rVV10", "program": "dft", "known_error": "Its classing of a given order agreed with a second analysis for all 137 antiferromagnets in our tests, so it is as sure as the calculated order and structure."}, "notes": ["The values leave out spin–orbit coupling.", "The remaining notes are on the crystal's structure and ground state.", "Without a U, the gap in r²SCAN+rVV10 of a compound with moments on an open d shell can be several times too narrow.", "With spin–orbit coupling a gap in r²SCAN+rVV10 is usually too narrow, so it needn't be nearer the real one than the gap without.", "The magnetic orders were compared without spin–orbit coupling, which is strong on Os, and can change which is lowest.", "r²SCAN+rVV10 can choose the wrong magnetic order, or give one to a crystal that really has none."], "caution": "The crystal's structure or ground state is in some doubt; see the notes after the results.", "values": {"is_altermagnet": false, "largest_spin_moment_within_a_sphere_μB": 1.63, "best_other_order_less_best_altermagnet_meV_per_magnetic_atom": -20}, "structure": {"cell": {"a": 6.149, "c": 10.498}, "sites": [["Na", "2e", 0, 0, 0.25], ["Os", "2c", 0, 0.5, 0], ["Cl", "4j", 0.2133, 0.1908, 0], ["Cl", "8k", 0.2229, 0.6473, 0.1545]], "relaxed_in": "r²SCAN+rVV10", "starting_structure": "a calculated one from the Open Quantum Materials Database"}, "ground_state": {"method": "r²SCAN+rVV10", "program": "dft", "energy_above_hull_meV_per_atom": 0, "magnetic_order": "antiferromagnetic"}, "notes_on_the_results": {"notes": ["In the calculated order, spins are opposed in all of the Os–Os pairs at 6.15 Å and in half at 6.82 Å. The real crystal's pattern can be another.", "It isn't an altermagnet, since a translation takes one spin's atoms to the other's, which makes the two spins' bands the same at every k-point. Of the orders that were searched, the best altermagnet lies 20 meV per Os higher. That compares the best order of each sort on the structure and k-points of the search's rougher runs, and so leaves out what each gains by relaxing.", "The remaining notes are on the crystal's structure and ground state.", "The ground state's band edges weren't searched for again with spin–orbit coupling, so its gap with that may be too wide."]}}